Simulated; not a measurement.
{"formula": "BaFe2F7", "space_group": "P2_1/c", "property": "magnetic ground state among collinear orders", "method": {"name": "r²SCAN+U (U = 2.5 eV on Fe)", "program": "dft", "known_error": "On oxides and halides with a U in our tests, it told rightly whether a magnet has a net moment or is an antiferromagnet in 158 of 184, missed measured ordered moments by 0.3 μB on average, and gave an order to 10 of 11 that really have none. Its competing phases and elements may have used any of our builds. Put on one zero, their energies agreed within 0.13 meV per atom in nine of ten, but about one magnetic run in fifty ended in another state."}, "notes": ["The moments are spins alone, and a site's is that within a sphere whose radius is about 0.4 of its atom's shortest bond.", "A label such as Fe1 counts that element's sites, in the structure's order.", "In our tests on five chlorides and bromides, the gap in r²SCAN with a U was up to 1.5 eV too narrow. We have tested no fluoride, whose gap may be several eV too narrow."], "caution": "Some of these results are doubtful; see the notes after them.", "structure": {"cell": {"a": 5.46, "b": 10.993, "c": 9.118, "beta": 95.1}, "sites": [["Ba", "4e", 0.2235, 0.1675, 0.0403], ["Fe", "4e", 0.1814, 0.5655, 0.119], ["Fe", "4e", 0.3111, 0.6205, 0.7383], ["F", "4e", 0.0179, 0.5167, 0.719], ["F", "4e", 0.1027, 0.7368, 0.2119], ["F", "4e", 0.1374, 0.0985, 0.5025], ["F", "4e", 0.2934, 0.5926, 0.5262], ["F", "4e", 0.3458, 0.6496, 0.9459], ["F", "4e", 0.3971, 0.2125, 0.7811], ["F", "4e", 0.4959, 0.5311, 0.2393]], "relaxed_in": "r²SCAN+U (U = 2.5 eV on Fe)", "starting_structure": "a calculated one from the Materials Project"}, "values": {"magnetic_order": "ferrimagnetic", "kind_of_order_is_decided_in_this_method": true, "net_moment_μB_per_formula_unit": 1.0, "magnetisation_T": 0.086, "site_moments_μB": {"Fe1": -3.42, "Fe2": 4.05, "F1": 0.06, "F2": 0.07, "F3": -0.06, "F4": 0.09, "F5": 0.08, "F6": 0.1, "F7": 0.04}, "list_of_orders": [{"order": "the ground state's order (spins opposed in none of the Fe1–Fe1 pairs at 3.16 Å, all of the Fe1–Fe2 pairs at 3.59 Å, all at 3.65 Å, all at 3.67 Å and all at 3.70 Å)", "energy_meV_per_magnetic_atom": -27}, {"order": "spins opposed in none of the Fe1–Fe1 pairs at 3.16 Å, all of the Fe1–Fe2 pairs at 3.59 Å, all at 3.65 Å, half at 3.67 Å and all at 3.70 Å", "energy_meV_per_magnetic_atom": -25}, {"order": "spins opposed in none of the Fe1–Fe1 pairs at 3.16 Å, all of the Fe1–Fe2 pairs at 3.59 Å, all at 3.65 Å, none at 3.67 Å and all at 3.70 Å", "energy_meV_per_magnetic_atom": -22}, {"order": "spins opposed in all of the Fe1–Fe1 pairs at 3.16 Å, all of the Fe1–Fe2 pairs at 3.59 Å, all at 3.65 Å, all at 3.67 Å and none at 3.70 Å", "energy_meV_per_magnetic_atom": -22}, {"order": "parallel spins", "energy_meV_per_magnetic_atom": 0}]}, "ground_state": {"method": "r²SCAN+U", "program": "dft", "energy_above_hull_meV_per_atom": 0}, "notes_on_the_results": {"notes": ["By their coarse meshes of k-points, the list's energies can be several meV off.", "Spins are parallel out to 3.15 Å, and opposed in all of the Fe1–Fe2 pairs at 3.59 Å and in all at 3.66 Å.", "This is the lowest state found from 54 collinear starts. The list's distances and energies, per Fe, are from rougher runs with fewer k-points, on the structure relaxed from parallel spins. With the two compared states relaxed and with the full k-points, this state lies 28 meV per Fe below parallel spins. The list leaves out further states, from −22 up.", "The electrons with a U may settle in several states, and this is the lowest that a search found in this cell."]}}